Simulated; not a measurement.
{"formula": "Ba2MgAu3", "space_group": "Fmmm", "property": "Mössbauer parameters", "of": {"nucleus": "197Au"}, "method": {"name": "r²SCAN", "program": "dft", "known_error": "Those of linear gold(I) were 11 to 38% too small, and those of square-planar gold(III) up to 1.9 mm/s off, most of all where the measured one is near zero."}, "notes": ["Spin–orbit coupling is left out, which can move the gradients at and beside Au. In our tests it moved some heavy elements' by next to nothing, and Bi's in Bi₂Se₃ by over half.", "The line was fitted to shifts from −1.47 to +2.45 mm/s, so one outside that range may be further off."], "values": {"sites": {"Au1": {"isomer_shift_mm_per_s": null, "quadrupole_splitting_mm_per_s": 1.92, "Vzz_1e21_V_per_m2": 17.9, "asymmetry": 0.3, "Vzz_axis": "along a"}, "Au2": {"isomer_shift_mm_per_s": null, "quadrupole_splitting_mm_per_s": 2.33, "Vzz_1e21_V_per_m2": 21.8, "asymmetry": 0.25, "Vzz_axis": "along a"}}}, "structure": {"cell": {"a": 8.881, "b": 9.633, "c": 16.567}, "sites": [["Ba", "8f", 0.25, 0.25, 0.25], ["Ba", "8g", 0.2394, 0, 0], ["Mg", "8i", 0, 0, 0.3341], ["Au", "8i", 0, 0, 0.1728], ["Au", "16m", 0, 0.2395, 0.4138]], "relaxed_in": "r²SCAN", "starting_structure": "a calculated one from the Alexandria database"}, "ground_state": {"method": "r²SCAN", "program": "dft", "energy_above_hull_meV_per_atom": 75, "magnetic_order": "none"}, "notes_on_the_results": {"notes": ["The parameters are for atoms at rest. Velocities are for the γ ray of 77.3 keV. The splitting has the sign of eQVzz, for the ground level's tabulated quadrupole moment Q of +547 mb (Stone, IAEA, INDC(NDS)-0833, 2021). A site's number counts its element's sites in the structure's order.", "At Au1 the isomer shift comes out as +5.83 mm/s.", "At Au2 the isomer shift comes out as +5.93 mm/s.", "By Löwdin's projections in the DFT code, Au1's d orbitals hold 9.76 electrons, and dxy + dx²−y² − (dxz + dyz)/2 − dz² is −0.01, with z along the axis of Vzz; Au2's d orbitals hold 9.76 electrons, and dxy + dx²−y² − (dxz + dyz)/2 − dz² is −0.01, with z along the axis of Vzz. These counts move charge from anions to cations, so they compare only between sites with like neighbours, and to about 0.03 electron. A positive imbalance makes Vzz more positive, but uneven p orbitals, which aren't counted, often outweigh it.", "The isomer shift is against a source in Pt, from the density at the nucleus by a straight line that is fitted to the measured shifts of 12 sites. It misses those by nearly a fifth of their range, so the shift isn't given as a value."]}, "run_times": {"this_property": ["r²SCAN single point with electric field gradients (12 atoms, 512 k-points): 81 s on 4 vCPUs (Intel Xeon).", "r²SCAN single point with electric field gradients on a coarser k-mesh as a check (12 atoms, 256 k-points): 31 s on 4 vCPUs (Intel Xeon).", "r²SCAN single point (12 atoms, 256 k-points): 10 s on 16 vCPUs (AMD EPYC).", "Together these used 10 vCPU-minutes."]}}